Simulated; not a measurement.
{"formula": "Mg7Bi", "space_group": "Fm-3m", "property": "orbital make-up of the electronic states", "method": {"name": "r²SCAN, with Löwdin's projections of the states", "program": "our DFT code", "known_error": "In our tests on 61 crystals, our DFT code and VASP agreed within 0.05 eV on a centre and 1 point on a share nine times in ten, but another choice of orbitals often changes a share by 10 to 60% of itself, and typically moves a centre by 0.1 eV, or by 0.3 for an early metal's d and 0.7 for a metal's p."}, "notes": ["Our DFT code projects the states on free atoms' orbitals, made orthogonal by Löwdin's method, and our own script averages over energy, so counts and shares are approximate.", "A shell's centre is the mean energy of the middle 80% of its filled states, over all its element's atoms, and its marks are the means around their 10% and 90% points. Its count includes its share of the bonds, so a formally empty shell has one too.", "Energies are from the Fermi level, and states are counted down to −17 eV. A shell may have gaps between its marks, so its centre is a mean and needn't be a level. Weight in a distant band can pull a mark far out, and the centre too.", "Densities of states are of both spins, and are converged to about 5%, except beside narrow peaks and in dips. Those at the Fermi level are averaged over about 0.1 eV, so beside a steep edge they take in its tail.", "These states are calculated without spin–orbit coupling, which would split Bi 6p."], "caution": "Some of these results are doubtful; see the notes after them.", "structure": {"cell": {"a": 9.082}, "sites": [["Mg", "4a", 0, 0, 0], ["Mg", "24d", 0, 0.25, 0.25], ["Bi", "4b", 0.5, 0.5, 0.5]], "relaxed_in": "r²SCAN", "starting_structure": "a calculated one from the Alexandria database"}, "values": {"filled_shells": {"Bi 6s": {"electrons_per_atom": 1.9, "centre_eV": -11.33, "lower_mark_eV": -11.6, "upper_mark_eV": -6.5}, "Bi 6p": {"electrons_per_atom": 4.7, "centre_eV": -3.17, "lower_mark_eV": -5.4, "upper_mark_eV": -0.7}}, "states_at_the_fermi_level_per_eV_per_atom": 0.37, "mean_states_per_eV_per_atom_in_ranges_from_the_fermi_level": {"−1.5 to 0 eV": 0.42, "−0.3 to 0 eV": 0.45, "0 to 0.3 eV": 0.34, "0 to 1.5 eV": 0.36}, "shares_at_the_fermi_level_percent": {"Bi 6p": 16, "the rest": 84}, "states_at_the_fermi_level_per_eV_per_atom_of_its_element": {"Bi 6s": 0.01, "Bi 6p": 0.46}}, "ground_state": {"method": "r²SCAN", "program": "our DFT code", "energy_above_hull_meV_per_atom": 61, "magnetic_order": "none"}, "notes_on_the_results": {"notes": ["Within 1.5 eV of the Fermi level the density of states, per eV and atom and averaged over about 0.1 eV, is highest (0.54) at the upper end of that range. Within 1.5 eV of the Fermi level it is lowest (0.28) at +1.00 eV.", "The rest of the states lies in shells that aren't named, such as most elements' outer s, or in no orbital, as between the atoms. At the Fermi level it is so large that the named shells are a poor description. Most metals' empty p shells aren't projected on, so their neighbours' counts and shares take in part of that weight."]}, "run_times": {"this_property": ["Our DFT code, r²SCAN single point with density of states (8 atoms, 7×7×7 k-mesh, 13×13×13 k-mesh for the density of states): 17 s on 4 vCPUs (AMD EPYC)."]}}